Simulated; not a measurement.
{"formula": "ZrSnS3", "space_group": "Pnma", "property": "the optical frequencies, with the atoms that move in each", "method": {"name": "lattice dynamics at Γ, starting from the crystal as relaxed in PBE", "program": "our DFT code", "run_in": "PBE", "as_run": ["Our DFT code calculated the vibrations at Γ by perturbation theory in PBE, for the relaxed crystal."], "in_general": "The harmonic frequencies at the zone centre of the primitive cell are calculated in the ground state's own method and magnetic order, for a metal or an insulator. They leave out the longitudinal shift, anharmonicity and the rest of the zone, so they can't show that a crystal is stable. Against 15 or more crystals' measurements, r²SCAN's and HSE06's highest frequency was typically 2 or 3% off, more if soft. Our DFT code gives the force constants, or VASP the forces on displaced atoms, from which our own scripts take them. The scripts impose the crystal's symmetry and the acoustic sum rule, and find the modes."}, "notes": ["Our DFT code calculated the vibrations at Γ by perturbation theory in PBE, for the relaxed crystal."], "values": {"lowest_optical_vibration_at_Γ_in_cm⁻¹": 24, "highest_vibration_at_Γ_without_the_longitudinal_shift_in_cm⁻¹": 319}, "structure": {"cell": {"a": 9.583, "b": 3.751, "c": 14.179}, "sites": [["Zr", "4c", 0.1568, 0.25, 0.0477], ["Sn", "4c", 0.0583, 0.25, 0.6668], ["S", "4c", 0.0112, 0.25, 0.8942], ["S", "4c", 0.1785, 0.25, 0.4931], ["S", "4c", 0.2636, 0.25, 0.2128]], "relaxed_in": "PBE", "starting_structure": "a measured one from the Crystallography Open Database"}, "notes_on_the_results": {"notes": ["Optical vibrations at Γ in cm⁻¹, each with the element that has the largest share of its kinetic energy: 24 (40% Sn), 24 (41% Sn), 27 (84% Sn), 28 (80% Sn), 35 (76% Sn), 42 (46% Sn), 46 (70% Sn), 48 (71% Sn), 55 (54% Zr), 61 (65% Zr), 62 (43% Zr), 65 (45% Zr), 66 (45% Zr), 68 (43% Sn), 74 (78% Zr), 75 (79% Zr), 77 (76% Sn), 116 (44% Sn), 117 (46% Sn), 149 (46% Zr), 150 (55% Zr), 151 (72% S), 152 (70% S), 173 (90% S), 174 (89% S), 190 (86% S), 195 (84% S), 203 (86% S), 210 (88% S), 215 (90% S), 217 (89% S), 217 (89% S), 219 (89% S), 225 (99% S), 225 (99% S), 230 (73% S), 235 (99% S), 235 (99% S), 237 (73% S), 245 (82% S), 246 (89% S), 250 (79% S), 254 (84% S), 255 (98% S), 264 (98% S), 276 (80% S), 276 (75% S), 283 (74% S), 288 (85% S), 295 (61% S), 295 (77% S), 299 (88% S), 309 (91% S), 309 (97% S), 309 (95% S), 316 (75% S), 319 (66% S). In a polar crystal these are the transverse frequencies.", "Each element's frequency in cm⁻¹, if one of its atoms moved in every primitive cell, all in step, with the other atoms held, as a root mean square over sites and directions: Zr 159, Sn 105 and S 230. That leaves out the forces between an atom and its own copies, the nearest 3.8 Å away, so an atom that moved alone could be far faster. The root mean square of all the frequencies at Γ, with the three acoustic ones as zero, is 198 cm⁻¹."]}, "run_times": {"this_calculation": ["Our DFT code, PBE DFPT Γ-point phonons with their ground state, 2 runs (20 atoms): 8.9 min (48 k-points) and 14 min (192 k-points) on 16 vCPUs (Intel Xeon)."]}}